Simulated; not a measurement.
{"formula": "C6H11Cl13N2Zn6", "space_group": "C2", "property": "band gap", "method": {"name": "HSE06, without phonons or spin–orbit coupling, but for the values that name the coupling", "program": "dft"}, "values": {"band_gap_eV": 5.22, "gap_type": "direct", "valence_top_at": "Γ", "conduction_bottom_at": "Γ", "least_direct_gap_eV": 5.22, "band_gap_with_spin_orbit_eV": 5.22}, "structure": {"cell": {"a": 16.569, "b": 9.128, "c": 17.616, "beta": 108.12}, "sites": [["N", "4c", 0.0259, 0.0023, 0.2517], ["N", "4c", 0.0389, 0.209, 0.7528], ["H", "4c", -0.0025, 0.7467, 0.1682], ["H", "4c", 0.0182, 0.0676, 0.6508], ["H", "4c", 0.0564, 0.7384, 0.7597], ["H", "4c", 0.0487, 0.0167, 0.1382], ["H", "4c", 0.0306, 0.3971, 0.683], ["H", "4c", 0.0356, 0.2809, 0.8678], ["H", "4c", 0.036, 0.631, 0.252], ["H", "4c", 0.0713, 0.851, 0.3423], ["H", "4c", 0.1058, 0.4046, 0.7801], ["H", "4c", 0.1251, 0.8559, 0.2703], ["H", "4c", 0.1284, 0.2984, 0.7049], ["Zn", "4c", 0.1112, 0.4706, 0.5314], ["Zn", "4c", 0.115, 0.6504, 0.0399], ["Zn", "4c", 0.2128, 0.3299, 0.1501], ["Zn", "4c", 0.1997, 0.7933, 0.6439], ["Zn", "4c", 0.2236, 0.99, 0.0294], ["Zn", "4c", 0.2232, 0.1298, 0.5266], ["C", "4c", 0.0117, 0.0893, 0.7089], ["C", "4c", 0.0224, 0.0675, 0.1804], ["C", "4c", 0.0061, 0.7365, 0.2319], ["C", "4c", 0.0184, 0.1975, 0.8224], ["C", "4c", 0.0625, 0.858, 0.2784], ["C", "4c", 0.0784, 0.3354, 0.7283], ["Cl", "2a", 0, 0.8042, 0], ["Cl", "2b", 0, 0.3084, 0.5], ["Cl", "4c", 0.0911, 0.4755, 0.1205], ["Cl", "4c", 0.0773, 0.6501, 0.6043], ["Cl", "4c", 0.1319, 0.949, 0.5219], ["Cl", "4c", 0.1371, 0.175, 0.0324], ["Cl", "4c", 0.1347, 0.5463, 0.9303], ["Cl", "4c", 0.1364, 0.5668, 0.4229], ["Cl", "4c", 0.1898, 0.2021, 0.3963], ["Cl", "4c", 0.1829, 0.9202, 0.8991], ["Cl", "4c", 0.2223, 0.7954, 0.1117], ["Cl", "4c", 0.2214, 0.3315, 0.6039], ["Cl", "4c", 0.2483, 0.134, 0.231], ["Cl", "4c", 0.223, 0.99, 0.7242]], "relaxed_in": "r²SCAN+rVV10", "starting_structure": "a measured one from the Crystallography Open Database"}, "ground_state": {"method": "r²SCAN+rVV10", "program": "dft", "energy_above_hull_meV_per_atom": 89, "band_gap_eV": 4.4, "magnetic_order": "none"}, "notes_on_the_results": {"notes": ["Spin–orbit coupling doesn't change the gap in r²SCAN on this structure, and so is taken not to change HSE06's."], "on_the_method": {"known_error": "In our tests on ten ionic halides to which it gave 4 to 6 eV, HSE06 was 1.1 to 2.6 eV narrower than the measured band gap."}}, "run_times": {"this_property": ["HSE06 single point with band energies (76 atoms, 4 k-points, bands at 3 k-points): 59 s on 32 vCPUs (Intel Xeon).", "r²SCAN single point, 2 runs (76 atoms): 15 s (15 k-points) and 25 s (32 k-points) on 16 vCPUs (AMD EPYC).", "r²SCAN single point with band energies, 2 runs (76 atoms, 15 k-points): 26 s (bands at 5 k-points) and 88 s (bands at 32 k-points) on 16 vCPUs.", "r²SCAN+SOC single point with band energies (76 atoms, 15 k-points, with a search for the band edges over many further k-points): 5.6 min on 16 vCPUs (AMD EPYC).", "Together these used 2.7 vCPU-hours.", "Of these, the runs added for a study of the band edges with spin–orbit coupling (methods run: r²SCAN, r²SCAN+SOC) used 2.2 vCPU-hours.", "A calculation may also rest on runs that weren't added for it."]}}